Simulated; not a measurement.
{"material": "amorphous SiO₂/largely crystalline HfO₂ with an oxide layer of 50% Gd and 50% Zr", "family": "dipole layers between amorphous silica and largely crystalline hafnia", "design": {"dopant": "Gd", "codopant": "Zr", "share": 50}, "added_cations_1e14_per_cm2": {"Gd": 3.63, "Zr": 3.63}, "method": "Learned potentials made this structure. NEP89 quenched the two films, and PET-MAD relaxed them, and then, with every mass set to 25 u, melted the middle of the stack at 5000 K, held it at 3200 K for 4.5 ps, cooled it to 1400 K in 9 ps and then to 100 K, and relaxed it. r²SCAN in VASP at 420 eV (PAW, Γ point, dipole correction) then relaxed it for up to 12 steps, towards 0.12 eV/Å. Atoms tagged 0 stayed where the potentials put them, and those tagged 2 moved as one body. A threshold shift is the vacuum step of a blank, which is the same stack with a layer of HfO₂, less this stack's. The learned potential is poor for open 4f shells, so it melted Y in place of Gd, and only the DFT relaxation tells the two apart. There Gd is trivalent, with its 4f electrons held in the core, so their levels are left out of the gap. Our DFT code has no PAW file of Eu, Gd or Yb with 4f in the core, so VASP calculated these cells. The undoped ones are our DFT code's.", "check_against_measurements": "This method missed its check: for six elements, differences between mean shifts were 0.32 V off, where 0.25 was allowed and predicting no change gives 0.44. That supports a large change's direction, and not its size. The other quantities are unchecked. Measured with Gd alone, in other stacks: about −0.35 V from a cap of unknown dose, though +0.11 V without the gate's silicon overlayer (Caraveo-Frescas et al., Applied Physics Letters, 2012). No measured shift was compared for Zr.", "limits": "There is no silicon channel, gate metal or fixed charge, and the layer was put at the interface by hand. The potentials have no explicit long-range electrostatics. PET-MAD's energies favour large dipoles more than r²SCAN's do, so it probably exaggerates differences between layers. The slab's free faces can set its gap. The melt's height is fixed by an assumed volume for each oxide, which the added thickness mostly repeats.", "note": "This is one small glass. Its step scatters from glass to glass by 0.6 to 1.2 V, depending on the layer, so only the mean of many is a prediction. A state's shares are of its weight inside VASP's PAW spheres, and another division would give other shares.", "zero_of_the_shifts": "The blank only adds HfO₂ to HfO₂, which should shift nothing, yet its vacuum step lies 0.26 ± 0.05 V from that of the stack with no layer, for an unknown cause. So the zero of these shifts is unsure by about that much, and those from the blank were mostly more negative than the measured ones. This layer's mean shift is negative from the blank and positive from the stack with no layer, so the calculation doesn't show which way it moves a threshold.", "threshold_shift_of_all_cells_V": {"mean": -0.202, "standard_error": 0.063, "cells": 128, "mean_from_the_stack_with_no_layer": 0.063}, "r2SCAN": {"vacuum_step_hafnia_less_silica_eV": -1.694, "slab_gap_eV": 3.983, "highest_filled_state_shares": {"O": 0.93, "Si": 0.0, "Hf": 0.04, "Gd": 0.01, "Zr": 0.02}, "lowest_empty_state_shares": {"O": 0.13, "Si": 0.0, "Hf": 0.86, "Gd": 0.0, "Zr": 0.0}, "threshold_shift_V": 0.718, "largest_force_left_eV_per_angstrom": 0.329, "dopants": {"Gd": {"effective_coordination_number": 5.57, "oxygen_bond_angstrom": 2.294, "share_of_its_oxygens_on_Si": 0.25, "share_of_its_oxygens_on_Hf": 0.75}, "Zr": {"effective_coordination_number": 4.99, "oxygen_bond_angstrom": 2.08, "share_of_its_oxygens_on_Si": 0.16, "share_of_its_oxygens_on_Hf": 0.74}}, "Si_O_Si_bridges": 45, "oxygens_on_one_Si": 6, "O_O_bonds": 0}, "structure_from_the_learned_potentials": {"cell_angstrom": [10.5, 10.5, 29.0], "elements": "O O O O O O Si O Si Si Si O O O O O Si Si Si O O O O O O Si Si Si O O O Si O O O O Si O O O O Si O O O O Si Si O O Si Si O O Si O O O O O Si Si Si Si O O O Si O O O Si O O Hf O O Hf O Hf O O O Hf O Hf O O O O Hf O Hf Hf Hf Hf O O O O O O Hf O O O Hf O Hf O O O O Hf O O Hf Hf O O O Hf O O Hf O Hf O O O Hf Hf O O O Hf Hf O O O O Hf O O O O O Gd O O Zr O O O Gd O Gd O Gd O Zr O O Zr Zr O", "tags": "1011100110110100010100100110001000010111100100001000111100111110010101012111221222212211122121112112112221111211222212122112211221112212211122211111111111111111111111", "positions_angstrom": [[7.808, 2.639, 9.725], [5.072, 6.774, 6.413], [5.97, 5.512, 9.487], [9.008, 5.914, 14.593], [0.883, 8.369, 11.89], [7.881, 7.636, 6.076], [1.552, 8.604, 6.418], [6.13, 7.89, 10.731], [4.361, 5.226, 9.632], [4.148, 9.952, 6.251], [7.863, 0.034, 11.552], [7.254, 7.53, 15.738], [2.979, 3.093, 6.32], [3.364, 2.518, 12.495], [3.766, 5.393, 8.143], [9.77, 1.144, 8.508], [4.413, 2.364, 6.552], [6.149, 8.215, 12.305], [8.202, 1.289, 8.912], [3.903, 3.774, 10.164], [1.189, 4.68, 7.902], [5.832, 3.13, 6.244], [1.094, 0.476, 12.483], [2.469, 7.542, 7.283], [9.342, 5.638, 5.355], [0.978, 6.828, 11.496], [4.192, 2.476, 11.102], [9.357, 4.074, 5.801], [6.7, 7.83, 8.267], [0.802, 9.751, 7.282], [1.066, 6.595, 9.884], [0.252, 5.694, 8.763], [4.373, 0.968, 5.704], [9.897, 6.681, 7.763], [2.63, 5.498, 5.82], [8.226, 6.561, 10.241], [3.447, 0.871, 8.705], [7.974, 1.567, 12.107], [0.652, 10.006, 9.955], [9.294, 8.605, 14.63], [10.156, 5.938, 12.013], [7.42, 2.819, 6.524], [1.883, 1.278, 8.522], [2.153, 6.293, 12.527], [0.444, 3.66, 5.714], [4.423, 2.023, 8.14], [1.805, 4.212, 6.445], [0.62, 0.262, 8.521], [6.633, 9.788, 12.323], [3.784, 10.035, 7.843], [9.432, 7.019, 6.222], [6.34, 7.835, 6.69], [5.772, 2.702, 11.534], [9.855, 4.712, 9.709], [6.767, 6.932, 9.631], [3.834, 6.346, 10.671], [8.34, 2.939, 5.115], [7.462, 1.465, 7.457], [4.543, 5.218, 13.038], [3.837, 1.067, 10.305], [8.273, 7.378, 14.446], [9.009, 5.327, 10.947], [3.829, 6.418, 12.31], [3.541, 6.37, 6.868], [8.438, 3.956, 7.2], [7.682, 0.095, 9.9], [2.795, 9.296, 5.546], [7.375, 2.829, 11.275], [5.598, 9.187, 6.126], [9.27, 9.817, 11.818], [0.24, 7.899, 5.679], [0.373, 9.87, 11.559], [7.651, 3.048, 21.866], [0.996, 1.229, 15.509], [2.696, 5.011, 16.633], [3.648, 1.355, 15.017], [7.65, 10.049, 21.867], [3.812, 1.294, 22.364], [0.515, 6.757, 18.161], [1.147, 6.543, 23.459], [7.694, 1.296, 23.824], [10.179, 6.545, 22.065], [10.178, 3.045, 22.067], [4.903, 3.031, 19.418], [2.442, 4.794, 23.835], [1.147, 3.043, 23.459], [1.19, 8.786, 19.591], [2.986, 6.738, 18.094], [7.614, 3.512, 17.845], [7.694, 4.795, 23.822], [6.401, 3.042, 23.453], [3.53, 8.229, 20.178], [9.064, 4.794, 22.351], [1.66, 3.066, 19.816], [1.855, 6.846, 19.774], [6.712, 10.122, 19.907], [0.001, 1.293, 23.879], [6.323, 4.381, 19.959], [2.334, 3.909, 14.982], [5.255, 1.292, 23.885], [5.017, 2.226, 17.532], [5.756, 6.296, 18.207], [1.147, 10.042, 23.459], [0.0, 4.795, 23.881], [2.401, 6.547, 21.877], [6.274, 8.126, 19.884], [9.947, 5.128, 18.388], [8.29, 6.178, 18.068], [4.278, 0.331, 16.604], [10.177, 10.043, 22.068], [2.128, 3.387, 17.873], [1.065, 0.998, 19.696], [4.925, 10.043, 22.072], [6.401, 6.542, 23.452], [2.442, 1.297, 23.836], [5.254, 8.292, 23.884], [6.92, 2.164, 16.522], [9.064, 1.294, 22.352], [0.934, 4.995, 19.941], [2.399, 3.048, 21.876], [7.652, 6.547, 21.866], [7.164, 6.269, 19.73], [4.17, 8.757, 16.585], [2.442, 8.296, 23.833], [3.814, 8.293, 22.362], [9.021, 8.415, 20.293], [9.927, 9.939, 19.388], [5.254, 4.793, 23.884], [7.693, 8.295, 23.821], [8.819, 4.858, 20.22], [2.729, 10.256, 19.625], [8.057, 2.95, 19.754], [10.5, 8.292, 23.881], [4.925, 3.043, 22.072], [7.942, 10.066, 18.445], [6.401, 10.042, 23.454], [9.065, 8.293, 22.351], [6.292, 0.282, 16.117], [3.566, 1.598, 20.199], [8.908, 1.137, 20.283], [4.926, 6.542, 22.07], [3.812, 4.793, 22.363], [2.399, 10.049, 21.877], [4.549, 4.989, 16.131], [4.888, 10.084, 18.849], [10.252, 9.572, 17.43], [3.518, 4.366, 20.114], [4.516, 3.539, 14.312], [8.838, 1.467, 16.39], [7.292, 7.385, 13.114], [0.104, 2.319, 16.81], [6.585, 3.48, 15.166], [8.043, 4.26, 11.698], [4.613, 7.821, 12.752], [6.767, 5.497, 16.435], [6.374, 1.69, 19.905], [1.481, 8.35, 16.871], [10.368, 4.307, 16.419], [8.318, 9.644, 16.289], [10.117, 3.027, 18.819], [4.695, 7.967, 18.365], [1.58, 6.406, 15.598], [2.52, 10.351, 17.656], [1.757, 1.877, 13.789], [0.383, 5.086, 14.42], [0.332, 3.326, 13.578]]}, "structure_after_r2SCAN": {"cell_angstrom": [10.5, 10.5, 29.0], "elements": "O O O O O O Si O Si Si Si O O O O O Si Si Si O O O O O O Si Si Si O O O Si O O O O Si O O O O Si O O O O Si Si O O Si Si O O Si O O O O O Si Si Si Si O O O Si O O O Si O O Hf O O Hf O Hf O O O Hf O Hf O O O O Hf O Hf Hf Hf Hf O O O O O O Hf O O O Hf O Hf O O O O Hf O O Hf Hf O O O Hf O O Hf O Hf O O O Hf Hf O O O Hf Hf O O O O Hf O O O O O Gd O O Zr O O O Gd O Gd O Gd O Zr O O Zr Zr O", "tags": "1011100110110100010100100110001000010111100100001000111100111110010101012111221222212211122121112112112221111211222212122112211221112212211122211111111111111111111111", "positions_angstrom": [[7.763, 2.626, 9.728], [5.072, 6.774, 6.413], [5.998, 5.497, 9.467], [8.475, 5.701, 14.568], [0.711, 8.282, 11.909], [7.881, 7.636, 6.076], [1.552, 8.604, 6.418], [6.083, 7.943, 10.643], [4.388, 5.219, 9.61], [4.148, 9.952, 6.251], [7.792, 0.045, 11.52], [6.829, 7.616, 15.333], [2.979, 3.093, 6.32], [3.121, 2.539, 12.314], [3.766, 5.393, 8.143], [9.77, 1.144, 8.508], [4.413, 2.364, 6.552], [6.108, 8.256, 12.211], [8.202, 1.289, 8.912], [3.913, 3.767, 10.103], [1.189, 4.68, 7.902], [5.832, 3.13, 6.244], [1.004, 0.354, 12.363], [2.469, 7.542, 7.283], [9.342, 5.638, 5.355], [0.935, 6.757, 11.531], [4.118, 2.465, 11.05], [9.357, 4.074, 5.801], [6.7, 7.83, 8.267], [0.802, 9.751, 7.282], [1.043, 6.554, 9.914], [0.252, 5.694, 8.763], [4.373, 0.968, 5.704], [9.897, 6.681, 7.763], [2.63, 5.498, 5.82], [8.22, 6.575, 10.242], [3.447, 0.871, 8.705], [7.913, 1.566, 12.088], [0.574, 9.913, 9.899], [9.212, 8.328, 14.763], [10.108, 5.846, 12.037], [7.42, 2.819, 6.524], [1.883, 1.278, 8.522], [2.196, 6.345, 12.458], [0.444, 3.66, 5.714], [4.423, 2.023, 8.14], [1.805, 4.212, 6.445], [0.62, 0.262, 8.521], [6.548, 9.833, 12.303], [3.784, 10.035, 7.843], [9.432, 7.019, 6.222], [6.34, 7.835, 6.69], [5.687, 2.674, 11.537], [9.822, 4.704, 9.682], [6.766, 6.933, 9.617], [3.885, 6.354, 10.63], [8.34, 2.939, 5.115], [7.462, 1.465, 7.457], [4.548, 5.284, 13.032], [3.843, 1.027, 10.288], [8.066, 7.256, 14.318], [8.966, 5.301, 10.919], [3.834, 6.464, 12.258], [3.541, 6.37, 6.868], [8.438, 3.956, 7.2], [7.655, 0.089, 9.873], [2.795, 9.296, 5.546], [7.291, 2.83, 11.271], [5.598, 9.187, 6.126], [9.163, 9.775, 11.806], [0.24, 7.899, 5.679], [0.254, 9.761, 11.484], [6.862, 3.04, 21.449], [0.527, 1.149, 15.291], [2.105, 4.918, 16.384], [3.17, 1.253, 14.761], [6.861, 10.041, 21.45], [3.023, 1.286, 21.947], [-0.273, 6.801, 17.75], [0.358, 6.535, 23.042], [6.906, 1.288, 23.407], [9.39, 6.537, 21.648], [9.389, 3.037, 21.65], [4.16, 3.033, 19.011], [1.653, 4.786, 23.418], [0.358, 3.035, 23.042], [0.392, 8.824, 19.312], [2.288, 6.707, 17.677], [7.226, 3.624, 17.473], [6.905, 4.787, 23.405], [5.612, 3.034, 23.036], [2.758, 8.25, 19.775], [8.275, 4.786, 21.934], [1.009, 3.119, 19.448], [1.107, 6.9, 19.313], [5.945, 10.134, 19.526], [-0.788, 1.285, 23.462], [5.635, 4.343, 19.438], [1.85, 3.791, 14.717], [4.466, 1.284, 23.468], [4.541, 2.235, 17.142], [5.096, 6.329, 17.832], [0.358, 10.034, 23.042], [-0.789, 4.787, 23.464], [1.612, 6.539, 21.461], [5.513, 8.147, 19.505], [9.244, 5.03, 17.944], [7.634, 6.209, 17.69], [3.877, 0.247, 16.288], [9.388, 10.035, 21.651], [1.864, 3.27, 17.673], [0.397, 1.003, 18.863], [4.136, 10.035, 21.655], [5.612, 6.534, 23.036], [1.653, 1.289, 23.419], [4.465, 8.284, 23.467], [6.446, 2.251, 16.226], [8.276, 1.286, 21.935], [0.292, 5.029, 19.417], [1.61, 3.04, 21.459], [6.863, 6.539, 21.449], [6.485, 6.315, 19.308], [4.224, 8.762, 16.193], [1.653, 8.288, 23.416], [3.025, 8.285, 21.945], [8.216, 8.342, 19.888], [9.15, 9.894, 19.084], [4.465, 4.785, 23.467], [6.904, 8.287, 23.404], [8.109, 4.871, 19.834], [2.015, 10.193, 19.144], [7.36, 2.982, 19.383], [9.711, 8.284, 23.464], [4.136, 3.035, 21.655], [7.199, 9.987, 18.075], [5.612, 10.034, 23.037], [8.276, 8.285, 21.934], [5.791, 0.426, 15.639], [2.8, 1.557, 19.806], [8.2, 1.108, 19.874], [4.137, 6.534, 21.653], [3.023, 4.785, 21.946], [1.61, 10.041, 21.46], [3.951, 4.968, 15.911], [4.166, 10.148, 18.49], [9.608, 9.913, 17.121], [2.85, 4.402, 19.829], [4.085, 3.509, 14.136], [8.276, 1.449, 16.108], [7.357, 7.428, 12.86], [-0.399, 1.708, 16.865], [6.166, 3.549, 14.878], [7.96, 4.268, 11.663], [4.6, 7.872, 12.709], [6.159, 5.602, 16.019], [5.677, 1.707, 19.482], [0.478, 8.237, 16.222], [10.036, 3.99, 16.272], [7.625, 9.679, 15.957], [9.513, 3.038, 18.61], [3.995, 7.968, 17.952], [0.962, 6.2, 15.252], [2.026, 9.825, 17.187], [1.417, 1.828, 13.622], [-0.19, 4.708, 14.321], [-0.088, 3.131, 13.194]]}, "run_times": ["melt and quench of 2 cells with the learned potential PET-MAD, 64 runs (166 atoms): 2,068 to 4,930 s each on 4 vCPUs (AMD EPYC, Intel Xeon).", "r²SCAN relaxation in VASP, 128 runs (166 atoms): 1,004 to 11,550 s each on 16 vCPUs (AMD EPYC, Intel Xeon).", "HSE06 single point in VASP, 4 runs (166 atoms): 1,607 to 2,056 s each on 16 vCPUs (AMD EPYC, Intel Xeon)."]}